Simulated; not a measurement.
{"material": "A free film of polar orthorhombic (Pca2₁) ZrO2 with (100) faces, 6 layers of cations thick, at its crystal's own lattice, with 2 × (O replaced by NH) on each face of the cell", "series": ["A free film of polar orthorhombic (Pca2₁) ZrO2 with (100) faces, 6 layers of cations thick, at its crystal's own lattice, with both faces ended alike. What changes is the ending.", "A free film of a compound in the phase polar orthorhombic (Pca2₁) with (100) faces, 6 layers of cations thick, at its crystal's own lattice, with 2 × (O replaced by NH) on each face of the cell. What changes is the compound.", "A free film of ZrO2 with faces that come from the fluorite cube's {100}, 6 layers of cations thick, at its crystal's own lattice, with 2 × (O replaced by NH) on each face of the cell. What changes is the phase and its face.", "A free film of polar orthorhombic (Pca2₁) ZrO2 with (100) faces, 6 layers of cations thick, at its crystal's own lattice, with n × (O replaced by NH) on each face of the cell. What changes is the number n."], "method": "Plane-wave PAW DFT in VASP 6.6.1, with static nuclei and a 600 eV cutoff, on a neutral periodic film of Zr12O20N4H4 with 14 Å of vacuum and a dipole correction. It was cut from the crystal's r²SCAN+rVV10 structure (indexed on a cell of 5.273, 5.062 and 5.085 Å at 90.0°, 90.0° and 90.0°), with a face of 5.062 × 5.085 Å at 90.0°. Energies are on a 2×2 k-mesh that is shifted off Γ. Levels are on a 2×2 one with Γ, which can miss a band's edge, and so are HSE06's energies, as differences from r²SCAN+rVV10's. One-shot HSE06 is HSE06's energy and levels on r²SCAN+rVV10's orbitals, without self-consistency. There is no vibrational energy, substrate or electrode. The learned potential PET-MAD, with an electrostatic term of ours, relaxed 626 arrangements of a face on 1 cut of the crystal, with the inside held, and then 42 whole films. With its steps, r²SCAN+rVV10 relaxed 3 structures, and this is the lowest that keeps the phase. The others ended +0.02 and +0.04 eV from it. No larger cell was searched, and no other phase unless the film fell into it. Every atom was free, with no symmetry. The other functionals' values are single points on that structure and on its crystal's. By our own marks, a film keeps its phase if at most a twentieth of its middle layers' bonds break, as few are new, and as vectors they lie within 0.35 Å of the crystal's on average. A bond that moves by over 1.2 Å counts as broken.", "known_errors": ["We have no measured energy for this sort of ending.", "The crystals' ionisation energies in HSE06, one-shot or self-consistent, against 9 from photoemission on oxides and GaN: 7% off on average (our mark is 10%), and 3 are too large in size; the changes between them are 71% off (mark 50%), and 24 of 27 go the right way. This missed our marks.", "A search with twice the effort, from another seed, found a lower form, by over 0.02 J/m², in 3 of 34 films with an ending or moved ions that keep their phase. The largest gain was 0.09 J/m², or 8% of their mean surface energy.", "The records give the forms so found, but a film with no such start may have missed as much.", "With hydrogen on the faces, the levels depend on which of several nearly tied arrangements is lowest. In 33 of our first 94 watered films with several forms, those within 0.1 eV of each other differed by over 0.5 eV in the vacuum's step, and by up to 1.9 eV, or 30% of an ionisation energy.", "In PBEsol, Quantum ESPRESSO's energies for each area differ from VASP's by 1.1% on average, in 82 of our bare films.", "On average over the 319 of our bare ZrO2 films that had both, one-shot HSE06 differs from self-consistent HSE06 by 0.2% in the energy for each area, +0.05 eV (+0.6%) in the ionisation energy and +0.12 eV (+2.4%) in the gap."], "doubts": ["Some of these results are doubtful; see the notes after them."], "thickness_at_the_crystal's_density_nm": 1.58, "r²SCAN+rVV10_phase": "Of the 42 bonds that its middle has as cut, it has broken 0, and it has made 0 new. As vectors they lie 0.06 Å from the crystal's. The coordination there is 6.7. So it keeps its phase.", "energies": {"about": "The film's energy over that of its crystal and the gases, for the area of its two faces, so it's their mean. The cell takes up 4 NH3 and gives off 4 H2O, as free molecules at 0 K.", "surface_energy_J_per_m2": {"r²SCAN+rVV10": 3.144, "r²SCAN": 2.933, "PBEsol": 2.689, "LDA": 2.942, "one-shot HSE06": 2.668, "HSE06": 2.671, "spread_as_percent_of_the_main_value": 15}, "the_compound's_usual_phase": "monoclinic (P2₁/c)", "the_film's_energy_over_that_phase's_crystal_and_the_gases_meV_per_cation": {"r²SCAN+rVV10": 876.5, "r²SCAN": 835.3, "PBEsol": 772.3, "LDA": 827.8, "one-shot HSE06": 776.8, "HSE06": 777.8}, "its_own_crystal's_part_of_that_meV_per_cation": {"r²SCAN+rVV10": 34.8, "r²SCAN": 50.0, "PBEsol": 52.3, "LDA": 40.1, "one-shot HSE06": 62.4, "HSE06": 62.7}, "coverage": "7.77 × (O replaced by NH) per nm²", "energy_of_the_change_from_the_bare_film_eV": {"for": "each (O replaced by NH)", "r²SCAN+rVV10": 1.107, "r²SCAN": 1.147, "PBEsol": 0.99, "LDA": 0.968, "one-shot HSE06": 1.041, "HSE06": 1.042, "methods_agree_on_the_sign": "yes"}}, "r²SCAN+rVV10_stress": {"about": "The film's stress beyond its crystal's, as the mean of its two faces. It's positive where a face would shrink, and x is along the cell's first axis.", "surface_stress_N_per_m": {"xx": -2.32, "yy": -2.27, "xy": -3.52}}, "r²SCAN+rVV10_polarisation": {"cations'_mean_shift_against_the_anions_along_x_y_and_the_normal_A": {"in_the_crystal": [0.0, -0.289, 0.0], "in_the_film's_middle": [-0.006, -0.27, 0.0]}, "about_that_shift": "The film's is the crystal's, plus the mean change in each middle cation's offset from the centre of the 8 anions that are its nearest in the unstrained crystal.", "that_shift_in_the_middle_along_the_crystal's_as_percent_of_it": 94}, "levels_eV": {"the_top's_vacuum_over_the_bottom's": {"r²SCAN+rVV10": 0.0, "r²SCAN": 0.0, "PBEsol": 0.0, "LDA": 0.0, "HSE06": 0.0}, "about_the_edges": "Against the vacuum beside each face. The film's own edges are its last filled and first empty levels, wherever in the film they lie. The crystal's edges are those of the bulk, placed by the mean potential at the middle layers' cations, so they leave out surface states and confinement.", "the_film's_own_edges": {"r²SCAN+rVV10": {"top": {"ionisation_energy": 5.5, "electron_affinity": 2.19}, "bottom": {"ionisation_energy": 5.5, "electron_affinity": 2.19}, "gap": 3.31}, "one-shot HSE06": {"top": {"ionisation_energy": 6.09, "electron_affinity": 1.8}, "bottom": {"ionisation_energy": 6.09, "electron_affinity": 1.8}, "gap": 4.29}, "HSE06": {"top": {"ionisation_energy": 6.02, "electron_affinity": 1.8}, "bottom": {"ionisation_energy": 6.02, "electron_affinity": 1.8}, "gap": 4.21}}, "the_crystal's_edges": {"r²SCAN+rVV10": {"top": {"ionisation_energy": 5.93, "electron_affinity": 1.55}, "bottom": {"ionisation_energy": 5.93, "electron_affinity": 1.54}, "gap": 4.38}, "one-shot HSE06": {"top": {"ionisation_energy": 6.67, "electron_affinity": 1.07}, "bottom": {"ionisation_energy": 6.67, "electron_affinity": 1.06}, "gap": 5.61}, "HSE06": {"top": {"ionisation_energy": 6.58, "electron_affinity": 1.08}, "bottom": {"ionisation_energy": 6.58, "electron_affinity": 1.08}, "gap": 5.51}}, "change_in_the_crystal's_ionisation_energy_from_the_bare_film_as_the_faces'_mean": {"r²SCAN+rVV10": -1.85, "one-shot HSE06": -1.86, "HSE06": -1.96, "methods_agree_on_the_sign": "yes"}}, "r²SCAN+rVV10_structure": {"about": "Coordinations are Hoppe's effective ones, with their weighted bond lengths. An anion's charge is Bader's, with its hydrogens'. A face's anions are those down to 1.2 Å under its outer layer of cations.", "space_group_within_0.05_A": "Pc", "its_cut_leaves_two_like_faces": true, "the_crystal": {"coordination": 6.8, "bond_A": 2.148, "bader_charge_e": 2.68, "anions": ["4 O on 3 cations at 2.12 Å, -1.33 e", "4 O on 4 cations at 2.19 Å, -1.35 e"]}, "layers_of_cations_from_the_top": {"coordination": [4.9, 6.5, 6.7, 6.7, 6.5, 4.9], "bond_A": [2.081, 2.145, 2.142, 2.142, 2.145, 2.081], "bader_charge_e": [2.52, 2.65, 2.68, 2.68, 2.65, 2.52]}, "spacings_between_them_A": [2.558, 2.646, 2.647, 2.646, 2.558], "their_changes_from_the_crystal's_percent": [-3.0, 0.4, 0.4, 0.4, -3.0], "each_face's_anions_and_any_foreign_ones_inside": {"top": ["1 N on 4 cations at 2.18 Å, -1.67 e", "1 NH2 on 2 cations at 2.34 Å, -0.68 e", "1 O on 2 cations at 2.03 Å, -1.29 e", "1 O on 3 cations at 2.09 Å, -1.33 e"], "bottom": ["1 N on 4 cations at 2.18 Å, -1.67 e", "1 NH2 on 2 cations at 2.34 Å, -0.68 e", "1 O on 2 cations at 2.03 Å, -1.29 e", "1 O on 3 cations at 2.09 Å, -1.33 e"]}, "cell_A": [[5.062, 0.0, 0.0], [0.0, 5.085, 0.0], [0.0, 0.0, 31.2]], "fractional_positions": {"H": "0.9167 0.4518 0.7753; 0.1366 0.6736 0.7638; 0.1363 0.1737 0.2361; 0.9164 0.9518 0.2247", "N": "0.0139 0.5369 0.7502; 0.4657 0.5005 0.6781; 0.4655 0.0007 0.3219; 0.0136 0.0371 0.2498", "O": "0.4797 0.9792 0.7467; 0.9378 0.0853 0.6895; 0.4734 0.0002 0.6623; 0.9448 0.5963 0.6533; 0.0638 0.1022 0.6050; 0.5341 0.5007 0.5888; 0.5320 0.0000 0.5798; 0.0588 0.5988 0.5664; 0.9323 0.0999 0.5191; 0.4607 0.4978 0.5044; 0.4607 0.9978 0.4955; 0.9323 0.5999 0.4809; 0.0587 0.0988 0.4335; 0.5319 0.5001 0.4202; 0.5339 0.0008 0.4112; 0.0636 0.6023 0.3950; 0.9446 0.0965 0.3467; 0.4732 0.5004 0.3377; 0.9376 0.5855 0.3105; 0.4794 0.4794 0.2533", "Zr": "0.2672 0.2317 0.7125; 0.7156 0.7614 0.7059; 0.7321 0.2613 0.6321; 0.2655 0.7434 0.6224; 0.2612 0.2448 0.5476; 0.7300 0.7481 0.5372; 0.7299 0.2481 0.4628; 0.2612 0.7449 0.4524; 0.2653 0.2435 0.3776; 0.7319 0.7614 0.3679; 0.7153 0.2617 0.2941; 0.2669 0.7319 0.2875"}}, "notes_on_the_results": {"doubts": ["The bare film that its change counts from is only metastable, 0.03 J/m² over one that has left the phase, in r²SCAN+rVV10."]}, "run_times": ["a crystal's r²SCAN+rVV10 relaxation in VASP, with steps from PET-MAD, 2 runs (12 atoms): 274 to 1,361 s each on 16 vCPUs (AMD EPYC).", "a search of the faces with the learned potential PET-MAD, 5 runs (36 to 40 atoms): 135 to 258 s each on 16 vCPUs (AMD EPYC, Intel Xeon).", "a film's r²SCAN+rVV10 relaxation in VASP, with steps from PET-MAD, 5 runs (36 to 40 atoms): 494 to 1,897 s each on 16 vCPUs (AMD EPYC).", "relaxations with the learned potential PET-MAD, 3 runs (36 to 40 atoms): 32 to 49 s each on 8 vCPUs (AMD EPYC, Intel Xeon).", "a film's single points in VASP, in r²SCAN+rVV10, r²SCAN, PBEsol and the LDA, with Bader's charges by critic2, 2 runs (36 to 40 atoms): 513 to 805 s each on 16 vCPUs (AMD EPYC, Intel Xeon).", "a film's one-shot HSE06 single point in VASP, after one in r²SCAN+rVV10, 2 runs (36 to 40 atoms): 331 to 334 s each on 16 vCPUs (AMD EPYC, Intel Xeon).", "a film's HSE06 single point in VASP, after one in r²SCAN+rVV10, 2 runs (36 to 40 atoms): 2,186 to 3,484 s each on 32 vCPUs (AMD EPYC, Intel Xeon).", "a crystal's single points in VASP, in r²SCAN+rVV10, r²SCAN, PBEsol and the LDA, with Bader's charges by critic2 (12 atoms): 202 s on 8 vCPUs (AMD EPYC).", "a crystal's one-shot HSE06 single point in VASP, after one in r²SCAN+rVV10, 3 runs (12 atoms): 118 to 197 s each on 8 vCPUs (AMD EPYC).", "a crystal's HSE06 single point in VASP, after one in r²SCAN+rVV10 (12 atoms): 620 s on 16 vCPUs (AMD EPYC).", "a crystal's single points in VASP, in r²SCAN+rVV10, r²SCAN, PBEsol and the LDA, with Bader's charges by critic2, 2 runs (12 atoms): 179 to 240 s each on 16 vCPUs (AMD EPYC).", "a crystal's HSE06 single point in VASP, after one in r²SCAN+rVV10, 2 runs (12 atoms): 1,148 to 1,197 s each on 32 vCPUs (AMD EPYC).", "a molecule's r²SCAN+rVV10 relaxation in VASP, and its single points in the other functionals, 2 runs (3 to 4 atoms): 344 to 457 s each on 16 vCPUs (AMD EPYC, Intel Xeon)."]}